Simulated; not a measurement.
{"formula": "Y4BiTeSe2", "space_group": "P2/m", "property": "Bader charges", "method": {"name": "r²SCAN+rVV10, with Bader's analysis of the density", "program": "our DFT code", "known_error": "In our tests on over 100 crystals, our DFT code's and VASP's mean charges of an element differed by 0.01 e in the median, and by about 0.3 e at most, in perchlorates, where our DFT code's match a calculation with all the electrons."}, "notes": ["A Bader charge is not an oxidation state: in a salt it's usually smaller, and in an alloy it also counts how the atoms share the space.", "Our own script averages the atoms' charges, and gives any maximum of the density on a bond between two like atoms of a non-metal or metalloid to those atoms.", "Electrons between the atoms, as in an electride, count as an atom's unless the density has a maximum there.", "The values leave out spin–orbit coupling."], "structure": {"cell": {"a": 7.291, "b": 4.206, "c": 7.381, "beta": 109.21}, "sites": [["Y", "2m", 0.2368, 0, 0.7203], ["Y", "2n", 0.2562, 0.5, 0.2763], ["Bi", "1a", 0, 0, 0], ["Te", "1e", 0.5, 0.5, 0], ["Se", "1f", 0, 0.5, 0.5], ["Se", "1g", 0.5, 0, 0.5]], "relaxed_in": "r²SCAN+rVV10", "starting_structure": "a calculated one from the Alexandria database"}, "values": {"mean_charges_e": {"Y": 1.67, "Bi": -1.73, "Te": -1.49, "Se": -1.73}, "mean_basin_volumes_Å3": {"Y": 16.7, "Bi": 41.7, "Te": 40.1, "Se": 32.5}}, "ground_state": {"method": "r²SCAN+rVV10", "program": "our DFT code", "energy_above_hull_meV_per_atom": 32, "magnetic_order": "none"}, "run_times": {"this_property": ["Our DFT code, r²SCAN+rVV10 single point with Bader charges (8 atoms, 420 k-points): 17 s on 16 vCPUs (AMD EPYC)."]}}